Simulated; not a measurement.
{"formula": "BaCa(CO3)2", "space_group": "P2_1/m", "property": "phonon spectrum", "method": {"name": "harmonic phonons by finite displacements in r²SCAN", "program": "The DFT code for the forces and phonopy 4.13 for the interpolation, with our own scripts for the force constants and sums", "known_error": "In our tests of r²SCAN on insulators without moments, the highest optical frequency at Γ, without any longitudinal shift, was typically 1.3% from the measured one (91 crystals) and the entropy at 298 K 1.2% (62), with nine in ten within about 6 and 4%, but one soft polar mode was 30% too low."}, "notes": ["The force constants are from frozen waves at 8 distinct wavevectors, on a superlattice that is at least 10 Å across.", "The LO–TO splitting is from Born charges and ε∞ found by perturbation theory with r²SCAN.", "The optical frequencies at Γ are without the shift of the longitudinal modes.", "The sums over the modes are given whether or not the crystal survives to each temperature, and leave out anharmonicity and thermal expansion.", "An instability between the calculated wavevectors could be missed, as could a weak one to a uniform strain.", "The Debye temperature is that of a Debye spectrum with the same mean frequency, and can lie far from the usual one, which rests on the sound waves.", "The dispersion's lines are in the reciprocal axes of the conventional cell, and run from Γ up to the wave that doubles the primitive cell. A point with * is interpolated, which is least sure for the lowest branches, and can make a real mode imaginary. At ζ = 0 the longitudinal modes have their shift for that direction.", "Wavevectors q are in the reciprocal axes of the conventional cell.", "The remaining notes are on the crystal's structure and ground state.", "The gap in r²SCAN is typically 20 to 30% too narrow, by our tests."], "values": {"has_imaginary_modes": false, "highest_frequency_cm-1": 1592, "optical_frequencies_at_gamma_cm-1": [72, 73, 82, 88, 93, 103, 109, 114, 121, 131, 132, 149, 153, 155, 165, 167, 178, 182, 193, 199, 206, 218, 226, 230, 233, 242, 254, 265, 273, 286, 290, 302, 312, 675, 683, 687, 692, 697, 697, 713, 721, 854, 855, 867, 867, 1091, 1093, 1096, 1097, 1362, 1386, 1400, 1427, 1466, 1494, 1521, 1524], "highest_longitudinal_frequency_at_gamma_cm-1": 1591, "frequencies_at_zone_boundary_cm-1": {"q = (0, 0, 1/2)": [48, 48, 55, 68, 74, 80, 92, 98, 101, 114, 115, 129, 132, 138, 150, 151, 158, 163, 169, 173, 174, 186, 187, 202, 229, 229, 241, 241, 243, 254, 267, 268, 276, 299, 310, 370, 675, 683, 687, 692, 697, 697, 714, 719, 856, 860, 867, 870, 1091, 1094, 1096, 1097, 1364, 1379, 1410, 1422, 1497, 1498, 1518, 1524], "q = (1/2, 0, 0)": [48, 51, 51, 54, 88, 92, 94, 104, 108, 117, 118, 127, 133, 152, 156, 160, 163, 165, 173, 177, 184, 194, 202, 203, 218, 229, 236, 242, 248, 274, 277, 283, 285, 296, 307, 310, 679, 679, 688, 691, 696, 697, 711, 716, 854, 855, 868, 869, 1093, 1093, 1096, 1097, 1363, 1379, 1408, 1425, 1482, 1514, 1532, 1581], "q = (1/2, 0, 1/2)": [50, 63, 68, 72, 86, 89, 92, 108, 111, 114, 116, 123, 133, 147, 147, 148, 170, 178, 179, 186, 194, 195, 197, 197, 206, 223, 227, 239, 243, 257, 263, 287, 288, 291, 325, 333, 679, 679, 687, 691, 696, 697, 711, 715, 855, 856, 868, 869, 1093, 1093, 1096, 1096, 1363, 1382, 1399, 1431, 1477, 1500, 1549, 1590], "q = (0, 1/2, 0)": [60, 60, 80, 80, 88, 88, 94, 94, 110, 110, 126, 126, 139, 139, 165, 165, 167, 167, 187, 187, 194, 194, 206, 206, 226, 226, 236, 236, 246, 246, 277, 277, 297, 297, 303, 303, 683, 683, 688, 688, 704, 704, 715, 715, 854, 854, 866, 866, 1089, 1089, 1093, 1093, 1405, 1405, 1466, 1466, 1479, 1479, 1516, 1516], "q = (0, 1/2, 1/2)": [60, 60, 82, 82, 98, 98, 101, 101, 106, 106, 123, 123, 142, 142, 167, 167, 170, 170, 185, 185, 200, 200, 207, 207, 221, 221, 223, 223, 251, 251, 270, 270, 296, 296, 308, 308, 683, 683, 688, 688, 704, 704, 715, 715, 855, 855, 866, 866, 1089, 1089, 1093, 1093, 1420, 1420, 1459, 1459, 1472, 1472, 1511, 1511], "q = (1/2, 1/2, 0)": [61, 61, 77, 77, 103, 103, 115, 115, 122, 122, 144, 144, 148, 148, 163, 163, 169, 169, 177, 177, 198, 198, 214, 214, 223, 223, 228, 228, 246, 246, 276, 276, 294, 294, 311, 311, 684, 684, 688, 688, 703, 703, 710, 710, 854, 854, 866, 866, 1090, 1090, 1093, 1093, 1403, 1403, 1432, 1432, 1484, 1484, 1549, 1549], "q = (1/2, 1/2, 1/2)": [71, 71, 83, 83, 103, 103, 113, 113, 120, 120, 140, 140, 150, 150, 162, 162, 171, 171, 175, 175, 198, 198, 210, 210, 221, 221, 234, 234, 243, 243, 281, 281, 291, 291, 304, 304, 684, 684, 687, 687, 703, 703, 710, 710, 854, 854, 866, 866, 1089, 1089, 1093, 1093, 1406, 1406, 1432, 1432, 1486, 1486, 1545, 1545]}, "dispersion_cm-1": {"(ζ, 0, 0)": {"ζ = 0": [0, 0, 0, 72, 73, 82, 88, 96, 103, 109, 114, 121, 131, 132, 150, 153, 155, 165, 167, 178, 193, 199, 202, 206, 218, 226, 230, 233, 254, 265, 273, 286, 290, 299, 312, 336, 675, 683, 687, 693, 697, 697, 713, 721, 854, 855, 867, 871, 1091, 1093, 1096, 1097, 1362, 1386, 1400, 1427, 1491, 1494, 1524, 1571], "ζ = 1/4*": [30, 30, 58, 67, 80, 87, 94, 99, 105, 111, 113, 116, 135, 145, 150, 155, 163, 169, 174, 179, 180, 190, 203, 211, 218, 225, 227, 240, 260, 263, 273, 280, 294, 299, 304, 329, 676, 682, 687, 692, 696, 697, 712, 719, 854, 855, 867, 870, 1092, 1092, 1096, 1098, 1363, 1382, 1404, 1426, 1484, 1505, 1531, 1575], "ζ = 1/2": [48, 51, 51, 54, 88, 92, 94, 104, 108, 117, 118, 127, 133, 152, 156, 160, 163, 165, 173, 177, 184, 194, 202, 203, 218, 229, 236, 242, 248, 274, 277, 283, 285, 296, 307, 310, 679, 679, 688, 691, 696, 697, 711, 716, 854, 855, 868, 869, 1093, 1093, 1096, 1097, 1363, 1379, 1408, 1425, 1482, 1514, 1532, 1581]}, "(0, ζ, 0)": {"ζ = 0": [0, 0, 0, 72, 73, 85, 88, 93, 103, 114, 121, 127, 131, 133, 149, 153, 155, 165, 167, 178, 182, 199, 206, 207, 221, 226, 230, 233, 242, 254, 265, 273, 290, 302, 312, 353, 675, 683, 687, 691, 697, 697, 713, 721, 854, 855, 867, 867, 1091, 1093, 1096, 1097, 1386, 1387, 1427, 1466, 1494, 1507, 1521, 1524], "ζ = 1/4*": [36, 52, 68, 82, 85, 86, 89, 94, 107, 120, 124, 127, 136, 138, 150, 156, 160, 167, 174, 182, 190, 197, 198, 207, 222, 226, 232, 236, 247, 253, 267, 272, 289, 300, 302, 338, 679, 684, 687, 690, 700, 701, 714, 718, 854, 855, 866, 867, 1090, 1091, 1094, 1095, 1396, 1397, 1446, 1464, 1483, 1501, 1517, 1520], "ζ = 1/2": [60, 60, 80, 80, 88, 88, 94, 94, 110, 110, 126, 126, 139, 139, 165, 165, 167, 167, 187, 187, 194, 194, 206, 206, 226, 226, 236, 236, 246, 246, 277, 277, 297, 297, 303, 303, 683, 683, 688, 688, 704, 704, 715, 715, 854, 854, 866, 866, 1089, 1089, 1093, 1093, 1405, 1405, 1466, 1466, 1479, 1479, 1516, 1516]}, "(0, 0, ζ)": {"ζ = 0": [0, 0, 0, 72, 73, 82, 88, 102, 103, 109, 114, 131, 132, 140, 153, 155, 156, 165, 167, 178, 182, 193, 199, 206, 218, 226, 233, 234, 247, 257, 265, 273, 286, 290, 312, 368, 675, 683, 687, 692, 697, 697, 713, 721, 855, 860, 867, 870, 1091, 1093, 1097, 1097, 1362, 1386, 1400, 1427, 1493, 1494, 1521, 1524], "ζ = 1/4*": [27, 31, 46, 72, 73, 81, 87, 100, 103, 111, 116, 128, 132, 142, 151, 151, 158, 165, 169, 173, 182, 186, 193, 202, 227, 228, 230, 239, 245, 261, 262, 273, 279, 296, 311, 369, 675, 683, 687, 692, 697, 697, 713, 720, 856, 860, 867, 870, 1091, 1094, 1097, 1097, 1363, 1382, 1405, 1425, 1495, 1496, 1519, 1525], "ζ = 1/2": [48, 48, 55, 68, 74, 80, 92, 98, 101, 114, 115, 129, 132, 138, 150, 151, 158, 163, 169, 173, 174, 186, 187, 202, 229, 229, 241, 241, 243, 254, 267, 268, 276, 299, 310, 370, 675, 683, 687, 692, 697, 697, 714, 719, 856, 860, 867, 870, 1091, 1094, 1096, 1097, 1364, 1379, 1410, 1422, 1497, 1498, 1518, 1524]}}, "density_of_states": {"bin_width_cm-1": 100, "percent_of_modes": [11, 26, 19, 3, 0, 0, 8, 5, 7, 0, 7, 0, 0, 2, 7, 4]}, "mean_frequency_cm-1": 524, "mean_frequency_by_element_cm-1": {"Ba": 95, "Ca": 226, "C": 1006, "O": 485}, "debye_temperature_of_the_mean_frequency_K": 1006, "widest_gap_cm-1": 304, "branch_groups": [{"branches": 36, "range_cm-1": [0, 371], "kinetic_energy_percent": {"O": 60, "Ba": 17, "Ca": 17}}, {"branches": 8, "range_cm-1": [675, 721], "kinetic_energy_percent": {"O": 91}}, {"branches": 4, "range_cm-1": [854, 873], "kinetic_energy_percent": {"C": 79, "O": 21}}, {"branches": 4, "range_cm-1": [1089, 1098], "kinetic_energy_percent": {"O": 99}}, {"branches": 8, "range_cm-1": [1362, 1592], "kinetic_energy_percent": {"C": 72, "O": 28}}], "zero_point_energy_meV_per_atom": 97.5, "vibrational_free_energy_meV_per_atom": {"50 K": 97, "100 K": 95, "200 K": 84, "298 K": 67, "600 K": -18, "1000 K": -181}, "vibrational_entropy_J_per_K_mol_atoms": {"50 K": 1.9, "100 K": 6.3, "200 K": 14.2, "298 K": 20.2, "600 K": 33.1, "1000 K": 44.4}, "isochoric_heat_capacity_J_per_K_mol_atoms": {"50 K": 3.9, "100 K": 9.0, "200 K": 13.6, "298 K": 16.2, "600 K": 20.8, "1000 K": 23.1}, "isochoric_specific_heat_at_298_K_J_per_g_K": 0.545, "mean_on_site_force_constant_N_per_m": {"Ba": 92, "Ca": 139, "C": 892, "O": 381}, "rms_displacement_along_one_axis_at_298_K_Å": {"Ba": 0.099, "Ca": 0.087, "C": 0.093, "O": 0.121}, "rms_displacement_along_one_axis_at_0_K_Å": {"Ba": 0.039, "Ca": 0.047, "C": 0.054, "O": 0.067}, "rms_displacement_by_axis_at_298_K_Å": {"Ba": {"a": 0.09, "b": 0.098, "c": 0.101}, "Ca": {"a": 0.089, "b": 0.082, "c": 0.09}, "C": {"a": 0.088, "b": 0.094, "c": 0.096}, "O": {"a": 0.112, "b": 0.115, "c": 0.129}}}, "measured": ["Measured: highest zone-centre phonon 1511 cm⁻¹ (295 K, Raman scattering)."], "structure": {"cell": {"a": 6.541, "b": 5.249, "c": 8.093, "beta": 106.22}, "sites": [["Ba", "2e", 0.2102, 0.25, 0.3518], ["Ca", "2e", 0.3038, 0.25, 0.8767], ["C", "2e", 0.7478, 0.25, 0.399], ["C", "2e", 0.7531, 0.25, 0.8854], ["O", "2e", 0.6402, 0.25, 0.5086], ["O", "2e", 0.9374, 0.25, 0.8638], ["O", "4f", 0.1923, 0.5382, 0.6538], ["O", "4f", 0.3475, 0.5394, 0.1063]], "relaxed_in": "r²SCAN", "starting_structure": "a calculated one from the Materials Project"}, "ground_state": {"method": "r²SCAN", "program": "dft", "energy_above_hull_meV_per_atom": 0, "magnetic_order": "none"}, "notes_on_the_results": {"notes": ["The zone's boundary is listed only where a wave doubles the cell. The softest mode there has 72% of its kinetic energy on Ba and 20% on O, and moves the atoms mostly along a.", "The remaining notes are on the crystal's structure and ground state.", "The crystal's relaxation began in space group P2_1 with 20 atoms in the primitive cell, and ended within 0.03 Å of the higher symmetry of space group P2_1/m."]}, "run_times": {"this_property": ["r²SCAN single point (20 atoms, 64 k-points): 30 s on 4 vCPUs (AMD EPYC).", "r²SCAN single point, 150 runs: from 6 s (20 atoms, 64 k-points) to 32 s (40 atoms, 32 k-points) on 16 vCPUs (AMD EPYC), summing to 47 min.", "r²SCAN DFPT permittivity and Born charges with their ground state (20 atoms, 36 k-points, further k-points of its own for the field's response): 16 s on 16 vCPUs (AMD EPYC).", "phonopy, phonon spectrum and thermal properties from given force constants (20 atoms): 17 s on 4 vCPUs (Intel Xeon).", "phonopy, phonon density of states from given force constants (20 atoms): 6 s on 4 vCPUs (Intel Xeon).", "phonopy, phonon dispersion from given force constants (20 atoms): 2 s on 4 vCPUs (Intel Xeon).", "Together these used 13 vCPU-hours."]}}